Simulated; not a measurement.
{"formula": "BaBiNbO6", "space_group": "P-31c", "property": "vacancy", "of": {"defect": "O vacancy", "charge": 0}, "method": {"name": "r²SCAN supercell, relaxed in a fixed cell", "program": "dft", "known_error": "In 25 pure metals the vacancy's energy was 0.3 eV from the measured one on average and up to 1.1 eV off, and O's in twelve oxides 0.8 eV and up to 1.9; no alloy or metallic compound was checked, and of magnetic compounds only two oxides, whose O vacancies were 0.3 and 0.9 eV too high."}, "notes": ["It is in a supercell of 72 atoms that repeats every 11.0 Å.", "Only the neutral defect was calculated, though in a crystal with a gap a charged one may cost less.", "The values leave out spin–orbit coupling.", "The remaining notes are on the crystal's structure and ground state.", "The gap in r²SCAN is typically 20 to 30% too narrow, by our tests."], "caution": "Some of these results are doubtful; see the notes after them.", "structure": {"cell": {"a": 5.521, "c": 11.337}, "sites": [["Ba", "2b", 0, 0, 0], ["Bi", "2c", "1/3", "2/3", 0.25], ["Nb", "2d", "2/3", "1/3", 0.25], ["O", "12i", 0.0138, 0.3982, 0.6489]], "relaxed_in": "r²SCAN", "starting_structure": "a calculated one from the Alexandria database"}, "values": {"formation_energy_with_its_atom_put_in_its_element_eV": 0.99, "element_as": "O₂ molecules", "change_of_net_moment_muB": 0.0}, "ground_state": {"method": "r²SCAN", "program": "dft", "energy_above_hull_meV_per_atom": 62, "magnetic_order": "none"}, "notes_on_the_results": {"notes": ["With no atom moved, it would take 3.57 eV in a run without spin, and perhaps far less with spin.", "Relaxing moves the nearest atoms: 1 Nb by 0.58 Å outwards; 1 Bi by 0.18 Å inwards. The distances that shorten by 0.4 Å or more, to under 3.6 Å, are 2 Ba–O from 3.76 to 3.06 Å, 4 Ba–O from 3.76 to 3.20 Å, 4 Ba–O from 3.76 to 3.31 Å, 1 Bi–O from 3.97 to 3.55 Å, 1 O–O from 3.74 to 3.31 Å, 1 O–O from 4.01 to 3.41 Å and 2 more, which may include new bonds.", "The crystal's gap in r²SCAN is 1.96 eV, and the vacancy leaves 2.0 electrons in it, about 0.4 eV above the valence band. Further filled levels lie up to about 0.1 eV above the valence band.", "The vacancy is set against the supercell relaxed without it, which lies 0.12 eV under the undistorted crystal. A learned potential (PET-OMat) gave DFT its first guess, and found no other low minimum by pushing the atoms around this vacancy. From the undistorted crystal, DFT reached the same energy.", "The crystal lies above a mixture that has elemental O, so O's chemical potential in it may be above the element's, which would raise the energy by as much."]}, "run_times": {"this_property": ["The learned potential PET-OMat, relaxations of a supercell with a vacancy (71 atoms, 1 defect position): 2.1 min on 16 vCPUs (Intel Xeon).", "r²SCAN relaxation in a fixed cell, 3 runs (2×2×2 k-mesh): from 40 s (72 atoms, 7 steps) to 81 s (71 atoms, 9 steps) on 16 vCPUs, summing to 3.2 min.", "r²SCAN single point, 7 runs: from 18 s (71 atoms, 2×2×2 k-mesh) to 1.8 min (72 atoms, 3×3×3 k-mesh) on 16 vCPUs, summing to 5.7 min.", "r²SCAN single point, 2 runs (18 atoms): 8 s (32 k-points) and 13 s (108 k-points) on 4 vCPUs (AMD EPYC).", "Together these used 3.0 vCPU-hours.", "Its runs, timed or not, include those on the perfect crystal, but not any shared ones behind its element's energy."]}}